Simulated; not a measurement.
{"formula": "CrSn3Se6", "space_group": "R3", "property": "Mössbauer parameters", "of": {"nucleus": "119Sn"}, "method": {"name": "r²SCAN+rVV10", "program": "dft", "known_error": "In our tests its isomer shifts missed 27 measured ones by 0.12 mm/s on average, and its splittings were typically a quarter off, and too large for tin(II)."}, "notes": ["The parameters are for atoms at rest. Velocities are for the γ ray of 23.87 keV. The splitting has the sign of eQVzz, for the excited level's tabulated quadrupole moment Q of −132 mb (Stone, IAEA, INDC(NDS)-0833, 2021). A site's number counts its element's sites in the structure's order.", "The hyperfine field rests on the calculated magnetic order, leaves out its orbital and dipolar parts, and isn't given as a value. At Sb in Pd₂MnSb it was 15% too large (Phys. Rev. C 13, OSTI 7362589).", "The isomer shift is against CaSnO₃ or SnO₂, from the density at the nucleus by a straight line that is fitted to the measured shifts of 27 sites. How well it ranks similar crystals hasn't been tested.", "Spin–orbit coupling is left out, which can move the gradients at and beside Sn. In our tests it moved some heavy elements' by next to nothing, and Bi's in Bi₂Se₃ by over half.", "The gradients are those of the magnetic state, whose order, uneven filling of the orbitals or slight distortion can give a site a gradient or an asymmetry that the structure's symmetry forbids.", "The remaining notes are on the crystal's structure and ground state.", "Without a U, r²SCAN+rVV10 can turn an insulating sulfide or selenide with moments into a metal, as r²SCAN did GaV₄S₈ in our tests, though most such metals had no gap in HSE06 either.", "r²SCAN+rVV10 can give a metal moments that are too large, or that the real one lacks, and can choose the wrong order."], "values": {"sites": {"Sn1": {"isomer_shift_mm_per_s": 3.05, "quadrupole_splitting_mm_per_s": -0.29, "Vzz_1e21_V_per_m2": 3.48, "asymmetry": 0, "Vzz_axis": "along c", "contact_hyperfine_field_T": null}, "Sn2": {"isomer_shift_mm_per_s": 3.44, "quadrupole_splitting_mm_per_s": -0.14, "Vzz_1e21_V_per_m2": 1.7, "asymmetry": 0, "Vzz_axis": "along c", "contact_hyperfine_field_T": null}, "Sn3": {"isomer_shift_mm_per_s": 1.83, "quadrupole_splitting_mm_per_s": -0.09, "Vzz_1e21_V_per_m2": 1.07, "asymmetry": 0, "Vzz_axis": "along c", "contact_hyperfine_field_T": null}}, "mean_isomer_shift_mm_per_s": 2.77}, "structure": {"cell": {"a": 6.834, "c": 18.906}, "sites": [["Cr", "3a", 0, 0, 0], ["Sn", "3a", 0, 0, 0.2023], ["Sn", "3a", 0, 0, 0.4791], ["Sn", "3a", 0, 0, 0.6781], ["Se", "9b", 0.0493, 0.3426, 0.5908], ["Se", "9b", 0.0557, 0.6889, 0.7507]], "relaxed_in": "r²SCAN+rVV10", "starting_structure": "a calculated one from the Alexandria database"}, "ground_state": {"method": "r²SCAN+rVV10", "program": "dft", "energy_above_hull_meV_per_atom": 105, "magnetic_order": "ferromagnetic"}, "notes_on_the_results": {"notes": ["At Sn1 the calculation gives a contact hyperfine field of −247.4 T, counted as positive along the crystal's net spin moment.", "At Sn2 the calculation gives a contact hyperfine field of −79.7 T, counted as positive along the crystal's net spin moment.", "At Sn3 the calculation gives a contact hyperfine field of −16.0 T, counted as positive along the crystal's net spin moment.", "By Löwdin's projections, Sn1's valence shell holds 1.69 s and 1.82 p electrons, of which the p orbital along the axis of Vzz holds 0.59 electrons, and the two across it 0.62 each on average; Sn2's valence shell holds 1.78 s and 1.77 p electrons, of which the p orbital along the axis of Vzz holds 0.59 electrons, and the two across it 0.59 each on average; Sn3's valence shell holds 1.36 s and 2.03 p electrons, of which the p orbital along the axis of Vzz holds 0.67 electrons, and the two across it 0.68 each on average. These counts move charge from anions to cations, so they compare only between sites with like neighbours, and to about 0.03 electron. In our tests an imbalance of under 0.2 electron followed the gradient poorly. In a few test crystals an s electron was worth about +3.6 mm/s of shift, and a p electron −0.4."]}, "run_times": {"this_property": ["r²SCAN+rVV10 single point with electric field gradients, 2 runs (10 atoms, spin-polarised): 2.4 min (800 k-points) and 4.4 min (12×12×12 k-mesh) on 16 vCPUs (AMD EPYC).", "r²SCAN+rVV10 single point (10 atoms, 8×8×8 k-mesh, spin-polarised): 94 s on 16 vCPUs (AMD EPYC).", "Together these used 2.2 vCPU-hours."]}}